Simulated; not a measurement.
{"formula": "BaAg2ZrF8", "space_group": "P2/m", "property": "Bader charges", "method": {"name": "r²SCAN, with Bader's analysis of the density", "program": "our DFT code", "known_error": "In our tests on over 100 crystals, our DFT code's and VASP's mean charges of an element differed by 0.01 e in the median, and by about 0.3 e at most, in perchlorates, where our DFT code's match a calculation with all the electrons."}, "notes": ["A Bader charge is not an oxidation state: in a salt it's usually smaller, and in an alloy it also counts how the atoms share the space.", "Our own script averages the atoms' charges, and gives any maximum of the density on a bond between two like atoms of a non-metal or metalloid to those atoms.", "The remaining notes are on the crystal's structure and ground state.", "r²SCAN puts Cu's and Ag's filled d levels too high, so such a compound's gap is typically 1 to 2 eV too narrow, and can close."], "values": {"mean_charges_e": {"Ag": 0.8, "Ba": 1.73, "Zr": 2.88, "F": -0.78}, "mean_basin_volumes_Å3": {"Ag": 20.6, "Ba": 24.4, "Zr": 9.9, "F": 14.7}}, "structure": {"cell": {"a": 4.416, "b": 7.892, "c": 5.602, "beta": 95.54}, "sites": [["Ag", "2i", 0, 0.247, 0], ["Ba", "1g", 0.5, 0, 0.5], ["Zr", "1h", 0.5, 0.5, 0.5], ["F", "2m", 0.0205, 0, 0.7549], ["F", "2n", 0.1058, 0.5, 0.284], ["F", "4o", 0.399, 0.3045, 0.7149]], "relaxed_in": "r²SCAN", "starting_structure": "a calculated one from the Alexandria database"}, "ground_state": {"method": "r²SCAN", "program": "our DFT code", "energy_above_hull_meV_per_atom": 98, "magnetic_order": "none"}, "run_times": {"this_property": ["Our DFT code, r²SCAN single point with Bader charges (12 atoms, 216 k-points): 23 s on 4 vCPUs (AMD EPYC)."]}}